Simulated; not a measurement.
{"formula": "In2Sn2Te5", "space_group": "C2/m", "property": "lattice thermal conductivity", "of": {"temperature_K": 300}, "method": {"name": "harmonic phonons by finite displacements in r²SCAN+rVV10", "program": "Our DFT code for the forces and phonopy 4.13 for the interpolation, with our own scripts for the force constants and sums", "known_error": "In our tests of r²SCAN, 11 of 136 crystals with a measured structure had an imaginary mode, and in 7 crystals whose lowest mode was at 20i to 73i cm⁻¹, VASP's lay within 9 cm⁻¹ of it."}, "notes": ["Wavevectors q are in the reciprocal axes of the conventional cell.", "The values leave out spin–orbit coupling."], "caution": "Some of these results are doubtful; see the notes after them.", "structure": {"cell": {"a": 15.241, "b": 4.433, "c": 11.533, "beta": 123.96}, "sites": [["In", "4i", 0.217, 0, 0.6023], ["Sn", "4i", 0.4007, 0, 0.0739], ["Te", "2a", 0, 0, 0], ["Te", "4i", 0.1829, 0, 0.812], ["Te", "4i", 0.3965, 0, 0.5833]], "relaxed_in": "r²SCAN+rVV10", "starting_structure": "a calculated one from the Alexandria database"}, "values": {"conductivity_W_per_m_K": null}, "ground_state": {"method": "r²SCAN+rVV10", "program": "our DFT code", "energy_above_hull_meV_per_atom": 98, "magnetic_order": "none"}, "notes_on_the_results": {"notes": ["No conductivity was calculated, since the Boltzmann equation needs every phonon to be real.", "With so small a gap the electrons are smeared by 0.15 eV, as a metal's are, which can put some of them across it.", "There are imaginary modes at 4 of the 6 wavevectors that were calculated. The lowest calculated mode is 12i cm⁻¹ at the zone-boundary point q = (1, 0, 0). It has 87% of its kinetic energy on Te. Te moves furthest. So the crystal would probably distort at 0 K, unless zero-point motion prevents it. Heat can make such a structure stable, which harmonic phonons can't show.", "The remaining notes are on the crystal's structure and ground state.", "In r²SCAN+rVV10, a gap as narrow as this crystal's is often half the real one, or less."]}, "run_times": {"this_property": ["Our DFT code, r²SCAN+rVV10 single point, 142 runs: from 13 s (9 atoms, 240 k-points) to 4.0 min (18 atoms, 256 k-points) on 16 vCPUs, summing to 3.1 h.", "phonopy, phonon spectrum and thermal properties from given force constants (9 atoms): 1 s on 4 vCPUs (AMD EPYC).", "phonopy, phonon density of states from given force constants (9 atoms): 1 s on 4 vCPUs (AMD EPYC).", "Together these used 50 vCPU-hours."]}}